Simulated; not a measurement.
{"formula": "As2Se3", "space_group": "C2/m", "property": "point defect", "of": {"defect": "Ge on As's site", "site": ["As", "4i", 0.2955, 0, 0.8623]}, "method": {"name": "HSE06 supercell at one k-point, with the atoms relaxed from where r²SCAN+rVV10 left them after a search in PBEsol, and corrected for its size, with r²SCAN+rVV10's changes of energy in a larger supercell of 100 atoms", "program": "VASP 6.6.1, with our DFT code for the band gap and the permittivities, and pydefect 0.10.1 for the correction", "known_error": "Twenty donors' levels were 0.13 eV from measured ones on average, but the eight deeper than 0.1 eV were 0.3 off and the worst 1.2; those tests had no larger supercell and no relaxation in the hybrid."}, "notes": ["Only the nearest neighbours are listed, so longer bonds may be left out. An element's sites are numbered in the order in which the structure lists them.", "The remaining notes are on the crystal's structure and ground state.", "The measured crystal that matches it was made under high pressure, and may be only metastable at normal pressure.", "A real form can lie above another if it is made at high pressure or temperature. DFT can also misrank two forms, as r²SCAN puts rutile above anatase, and hcp Co above bcc."], "caution": "The crystal's structure or ground state is in some doubt; see the notes after the results.", "values": {"host_band_gap_eV": 1.01, "stable_charges": [1, -1], "further_charges_may_be_stable": true, "transition_levels": [{"charges": "+1/-1", "above_valence_band_eV": 0.53, "below_conduction_band_eV": 0.47}]}, "structure": {"cell": {"a": 13.679, "b": 3.734, "c": 9.503, "beta": 94.74}, "sites": [["As", "4i", 0.1154, 0, 0.4328], ["As", "4i", 0.2955, 0, 0.8623], ["Se", "4i", 0.1309, 0, 0.9661], ["Se", "4i", 0.2728, 0, 0.3346], ["Se", "4i", 0.4665, 0, 0.7111]], "relaxed_in": "r²SCAN+rVV10", "starting_structure": "a measured one from the Crystallography Open Database"}, "ground_state": {"method": "r²SCAN+rVV10", "program": "our DFT code", "energy_above_hull_meV_per_atom": 14, "magnetic_order": "none"}, "notes_on_the_results": {"notes": ["Charges from +1 to −1 were calculated, in a supercell of 50 atoms whose images lie 9.5 Å apart. There, at one mean-value k-point, away from Γ, VASP relaxed 26 defect structures with PBEsol, and then, with r²SCAN+rVV10, the best at each charge that the defect held. A relaxation stops, often at its first step in the second functional, once it is predicted to gain under 4 meV more in the first or 8 meV in the second, and that gain is counted. One that runs out of steps may have up to 50 meV left. The size correction (after Kumagai and Oba) uses a static permittivity of 13 to 99 by axis. Each of two sites of As had its own search through the charges. The numbers here are for the site As2, on which the defect costs least in r²SCAN+rVV10, to within 0.05 eV, at a charge of +1.", "VASP then relaxed the perfect cell and three of the defect's structures in HSE06, on the same lattice but without dispersion forces. The perfect cell's atoms moved by up to 0.03 Å, which gained 0.11 eV, and the defect's structures were given the same moves beforehand. The valence-band top is the perfect cell's highest level, moved by r²SCAN's step from its k-point to the true top. The gap of 1.01 eV is HSE06's by our DFT code on r²SCAN's structure, less the 0.05 eV by which relaxing narrowed it at the cell's k-point.", "With r²SCAN+rVV10, VASP also relaxed the states that are stable or nearly so in a larger supercell, of 100 atoms whose images lie 13.7 Å apart, and corrected them likewise. That changed their energies by +0.09 eV at +1, +0.05 eV at 0 and +0.06 eV at −1. HSE06 wasn't run in that cell, and its energies at those charges are given the same changes.", "As the Fermi level rises through the gap, the defect's charge goes from +1 to −1. (+1/−1) lies 0.53 eV above the valence-band top and 0.47 eV below the conduction-band bottom. It takes more than one electron at once, but there the charge 0 lies 0.00 eV higher, so near that a negative U isn't shown.", "Counting from the valence-band top, the study from r²SCAN+rVV10's energies, in HSE06's gap of 1.06 eV on r²SCAN's structure, has (+1/0) at 0.42 eV; (0/−1) at 0.49 eV.", "At a charge of −1, it has 6 Se at 2.64 to 2.82 Å, where As had 6 Se at 2.51 to 2.85 Å. At a charge of +1, it has 6 Se at 2.47 to 2.64 Å, where As had 6 Se at 2.51 to 2.85 Å.", "The defect's own relaxation in HSE06 gained 0.02 eV at +1, 0.01 eV at 0 and 0.02 eV at −1.", "The following capture's numbers are only for information, and aren't settled, since one of its two states isn't counted as stable. At a charge of −1 the defect can capture a hole from the valence-band top, which frees 0.53 eV. The atoms then move, by 2.6 amu^½ Å in mass-weighted distance, and give 0.25 eV to phonons, so the emission peaks at 0.29 eV. Of that relaxation, 0.06 eV is the correction for the cell's size, mostly for the ions' polarisation beyond it. The motion and its forces are only those within the cell. By the forces that set off that motion, the phonons' mean energy is 18 meV, and so the Huang–Rhys factor is 13. That makes the band 0.16 eV wide at half its height in the cold, and 0.27 eV at 300 K. The two states' parabolas cross 0.08 eV up, which is the classical barrier to capture without light. Any error in HSE06's gap passes into these energies. This capture is at the level (0/−1), 0.53 eV above the valence-band top and 0.47 eV below the conduction-band bottom. That isn't among the levels above, since the state at a charge of 0 misses being stable by 0.00 eV where it comes nearest. In that state, with one unpaired electron, it has 6 Se at 2.52 to 2.75 Å, where As had 6 Se at 2.51 to 2.85 Å.", "The levels on the other site are only for information, and are from r²SCAN+rVV10's energies in the first supercell, counted from HSE06's valence-band top. On As1 it costs 0.16 eV less in mid-gap, and has (+1/−1) at 0.14 eV.", "The remaining notes are on the crystal's structure and ground state.", "The crystal lies 14 meV per atom above another structure of this formula, a measured one (COD 9011471) in space group P2_1/c, whose strongest bonds, judged by their lengths, form layers.", "At its size, the gap in r²SCAN+rVV10 is typically 20 to 40% too narrow, by our tests, and can be under half the real one."]}, "run_times": {"this_property": ["Our DFT code, r²SCAN single point, 2 runs (10 atoms): 6 s (40 k-points) and 14 s (160 k-points) on 4 vCPUs (AMD EPYC).", "Our DFT code, r²SCAN single point with band energies, 2 runs (10 atoms, 108 k-points): 7 s (bands at 67 k-points) and 11 s (bands at 157 k-points) on 16 vCPUs (AMD EPYC).", "Our DFT code, r²SCAN single point with band energies, 5 runs (10 atoms): from 9 s (108 k-points, bands at 10 k-points) to 18 s (108 k-points, bands at 55 k-points) on 4 vCPUs (AMD EPYC), summing to 65 s.", "Our DFT code, HSE06 single point with band energies (10 atoms, 81 k-points, bands at 13 k-points): 4.7 min on 16 vCPUs (AMD EPYC).", "Our DFT code, r²SCAN DFPT Γ-point phonons, permittivity and Born charges with their ground state (10 atoms, 108 k-points, 450-point k-mesh for the density and further k-points of its own for the field's response): 3.0 min on 16 vCPUs (AMD EPYC).", "pydefect, finite-size charge corrections, 29 runs: 2 to 3 s each on 4 vCPUs, summing to 80 s.", "Its runs, timed or not, include those on the perfect crystal, and the semilocal search for the defect's structures."]}}